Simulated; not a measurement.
{"formula": "Ca6Ga5Al", "space_group": "Cmmm", "property": "optical response and colour of a metal", "method": {"name": "r²SCAN", "program": "dft", "known_error": "In our tests on 21 metals, its reflectance near 633 nm missed the measured one by 4 percentage points in the median, but by 19 to 28 in copper, TiN and AuAl₂, and in an earlier test by 38 in VN."}, "notes": ["The spectrum is that of independent particles, without local fields or spin–orbit coupling. The free electrons' damping isn't calculated, but taken as 0.1 eV. The transitions between bands are smeared by 0.1 eV, and their lifetimes, which would smooth peaks and dips, are left out.", "A reflectance is a flat surface's at normal incidence, and the colour is that of its mirror reflection in daylight. They and ε are means over polarisations. The film is free-standing and has that mean ε, and the sunlight is AM1.5G. The sphere is far smaller than the wavelength, and a value for a range is a mean over photon energy. The dip is the lowest clear local minimum from 390 to 750 nm, and its place is only rough.", "The lowest plasmon is taken as the first energy at which ε₁ rises through zero with an ε₂ under 2, or under 5 if that zero is sharp. The strongest peak of energy loss can lie far higher. Over 8 eV ε₁ often grazes zero, so the plasmon can be many eV wide, and another zero could have counted. Its energy hasn't been tested against measurement."], "structure": {"cell": {"a": 5.163, "b": 15.512, "c": 7.321}, "sites": [["Ca", "4k", 0, 0, 0.2443], ["Ca", "8n", 0, 0.3312, 0.2493], ["Ga", "2b", 0.5, 0, 0], ["Ga", "4i", 0, 0.166, 0], ["Ga", "4j", 0, 0.1612, 0.5], ["Al", "2c", 0.5, 0, 0.5]], "relaxed_in": "r²SCAN", "starting_structure": "a calculated one from the Alexandria database"}, "values": {"unscreened_plasma_energy_of_free_electrons_eV": 6.07, "least_unscreened_plasma_energy_over_polarisations_eV": 6.01, "polarisation_of_plasmon_and_onset": "none, as they are those of the mean ε", "lowest_plasmon_eV": 11.37, "interband_onset_eV": null, "reflectance_percent": {"450 nm": 55, "550 nm": 64, "633 nm": 69, "650 nm": 68}, "permittivity_at_633_nm": {"ε1": -12, "ε2": 14}, "dip_in_reflectance": {"wavelength_nm": 490, "reflectance_percent": 47}, "interband_ε2": {"0.5 eV": 7.8, "0.75 eV": 9.0, "1 eV": 12, "1.25 eV": 15, "1.5 eV": 20, "2 eV": 12, "3 eV": 9.3, "5 eV": 4.3}, "plasmonic_quality_−ε1/ε2_at_633_nm": 0.85, "colour_CIELAB": {"L*": 83, "a*": 6, "b*": 8, "C*": 10}, "sunlight_absorbed_by_an_opaque_piece_percent": 32, "daylight_through_a_10_nm_film_percent": 39, "width_of_hyperbolic_range_eV": 0.0, "absorption_of_a_small_sphere_in_water_um2_per_um3": {"400 to 700 nm": 23, "700 to 1350 nm": 6.0}, "mean_interband_ε2_from_800_to_2500_nm": 13}, "ground_state": {"method": "r²SCAN", "program": "dft", "energy_above_hull_meV_per_atom": 74, "magnetic_order": "none"}, "notes_on_the_results": {"notes": ["The free electrons' plasma energy is 6.07 eV (6.0 along a, 6.1 along b and 6.1 along c). With the transitions between bands, the lowest plasmon lies at 11.37 eV, where the mean ε₁ rises through zero and ε₂, with the free electrons' part, is 0.29.", "Up to 8 eV, the mean ε₂ of the transitions between bands has local peaks of 20 at 1.5 eV, 12 at 2.7 eV and 4.9 at 5.3 eV. It is already over 1 at 0.3 eV, the lowest energy that is looked at, so no onset is given. A clear window, in which it stays under 1 just above the plasmon, is looked for only where the plasmon lies under 5 eV.", "Between 0.5 and 5 eV, a small sphere of it in water absorbs with its most prominent peak at 2.41 eV, where its cross-section for each volume is 33 μm² per μm³ and ε is −4.2 + 7.5i. By 5 eV that cross-section has risen further, to 94. The sphere's plasmon needs ε₁ near −3.5 and a small ε₂."]}, "run_times": {"this_property": ["r²SCAN single point with independent-particle optics (12 atoms, 192 k-points, 96-point k-mesh for the optics, 179 bands, k·p interpolation between the k-points): 2.8 min on 4 vCPUs (AMD EPYC)."]}}